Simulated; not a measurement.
{"formula": "Cu2CdSiS4", "space_group": "Pmn2_1", "property": "relaxed structure and ground state", "method": {"name": "rVV10", "program": "VASP 6.6.1", "in_general": "The crystal is relaxed with density functional theory in VASP, a plane-wave PAW code, using rVV10, a nonlocal van der Waals functional, with spin. DFT starts from a learned potential's guess (PET-MAD or PET-OMat) where that lies near the starting structure, and from the starting structure too where the guess goes far. A few collinear magnetic orders are tried wherever a moment survives, and the relaxation keeps the starting symmetry unless such an order lowers it. All this is at 0 K, for perfectly ordered crystals, without zero-point energy, spin–orbit coupling or a Hubbard U. VASP gives the energies, forces and stresses, and our own optimiser moves the atoms and the cell, with the stress corrected for the finite cutoff."}, "structure": {"cell": {"a": 7.701, "b": 6.521, "c": 6.321}, "sites": [["Cu", "4b", 0.2483, 0.1768, 0], ["Cd", "2a", 0, 0.3471, 0.4961], ["Si", "2a", 0, 0.6807, 0.9925], ["S", "2a", 0, 0.3594, 0.9024], ["S", "2a", 0, 0.7083, 0.3348], ["S", "4b", 0.2238, 0.841, 0.8652]], "relaxed_in": "rVV10", "starting_structure": "a calculated one from the Materials Project", "before_relaxation": {"space_group": "Pmn2_1", "cell": {"a": 7.661, "b": 6.495, "c": 6.284}, "sites": [["Cu", "4b", 0.2482, 0.1756, 0], ["Cd", "2a", 0, 0.349, 0.497], ["Si", "2a", 0, 0.6812, 0.993], ["S", "2a", 0, 0.3594, 0.9047], ["S", "2a", 0, 0.7099, 0.3356], ["S", "4b", 0.2239, 0.8411, 0.8655]]}}, "values": {"volume_Å3_per_atom": 19.84, "density_g_per_cm3": 4.14, "formation_energy_eV_per_atom": -0.545, "band_gap_eV": 0.76, "least_direct_gap_eV": 0.76, "magnetic_order": "none"}, "notes_on_the_results": {"notes": ["Relaxed Cu₂CdSiS₄: space group Pmn2_1, 16 atoms in the primitive cell, 19.84 Å³ per atom, 4.14 g/cm³", "Neighbours: Cu has 4 S at 2.32 to 2.36 Å [CuS₄ tetrahedron, angles 102 to 114°]. Cd has 4 S (2 at 2.57 and 2 at 2.59 Å) [CdS₄ tetrahedron]. Si has 4 S at 2.17 Å [SiS₄ tetrahedron, angles 105 to 112°]. S1 has 1 Si at 2.17 Å, 2 Cu at 2.34 Å and 1 Cd at 2.57 Å. S2 has 1 Si at 2.17 Å, 2 Cu at 2.33 Å and 1 Cd at 2.57 Å. S3 has 1 Si at 2.17 Å, 2 Cu at 2.32 and 2.36 Å and 1 Cd at 2.59 Å. The shortest Cu–Cd distance is 3.66 Å, Cu–Si 3.76 Å, Cd–Si 3.82 Å and Cu–Cu 3.82 Å.", "Formation energy: −0.545 eV per atom, from fcc Cu (space group Fm-3m), hcp Cd (space group P6_3/mmc), Si (space group Fd-3m) and orthorhombic S₈ (space group Fddd).", "Magnetism: no moments survive from a start with parallel spins.", "Band gap (rVV10): 0.76 eV, direct, at Γ."]}, "run_times": {"this_calculation": ["VASP, rVV10 single point, 3 runs (16 atoms): from 50 s (3×3×3 k-mesh, spin-polarised, light settings) to 1.7 min (64 k-points) on 32 vCPUs (AMD EPYC), summing to 4.1 min.", "The learned potential PET-OMat, finite-difference Hessian to precondition DFT's relaxation (16 atoms): 10 s on 4 vCPUs (AMD EPYC).", "VASP, rVV10 relaxation (16 atoms, 36 k-points, 3 steps): 2.2 min on 32 vCPUs (AMD EPYC).", "VASP, rVV10 single point with band energies (16 atoms, 72 k-points, bands at 99 k-points): 3.7 min on 32 vCPUs (AMD EPYC).", "Together these used 5.4 vCPU-hours."]}}